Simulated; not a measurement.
{"formula": "La3CeO4Cl4", "space_group": "Pmm2", "property": "magnetic ground state among collinear orders", "method": {"name": "r²SCAN+U (U = 1 eV on Ce)", "program": "dft", "known_error": "On oxides and halides of Ce and uranium we have tested it on only two measured magnets, which are too few to give its error."}, "notes": ["The moments are spins alone, and a site's is that within a sphere whose radius is about 0.4 of its atom's shortest bond.", "The electrons with a U may settle in several states, and this is the lowest that a search found in this cell. The moment on Ce is the spin alone, without the orbital moment, which opposes the spin and is usually larger.", "In our tests on UO₂, CeO₂ and CeF₃, the gap in r²SCAN+U was about 1 to 3 eV too narrow (against the measured gaps in Chen and Kaltsoyannis, J. Phys. Chem. C 126, 11426, 2022; Lukens et al., Chemical Science, 2023; and Itoh et al., Journal of Luminescence, 2009)."], "caution": "Some of these results are doubtful; see the notes after them.", "structure": {"cell": {"a": 4.111, "b": 8.211, "c": 6.937}, "sites": [["La", "1a", 0, 0, 0], ["La", "2h", 0.5, 0.2506, 0.3501], ["Ce", "1b", 0, 0.5, 0.0034], ["O", "1c", 0.5, 0, 0.1753], ["O", "1d", 0.5, 0.5, 0.1728], ["O", "2g", 0, 0.2517, 0.175], ["Cl", "1a", 0, 0, 0.5432], ["Cl", "1b", 0, 0.5, 0.5446], ["Cl", "2h", 0.5, 0.2507, 0.8074]], "relaxed_in": "r²SCAN+U (U = 1 eV on Ce)", "starting_structure": "a guess, made by putting other elements into another crystal's structure, and relaxing or resizing it with learned potentials"}, "values": {"magnetic_order": "ferromagnetic", "kind_of_order_is_decided_in_this_method": false, "net_moment_μB_per_formula_unit": 1.0, "magnetisation_T": 0.05, "site_moments_μB": {"Ce": 0.94}}, "ground_state": {"method": "r²SCAN+U", "program": "dft", "energy_above_hull_meV_per_atom": 0}, "notes_on_the_results": {"notes": ["The lowest orders that were compared lie within 1 meV per magnetic atom of each other, so in this method the crystal would order only below about 10 K, if at all, unless other pairs of spins couple more strongly.", "The magnetic order is undecided, since the lowest states are too close to rank with confidence. One of them has opposed spins and no net moment, and the values are for another.", "This is the lowest state found from nine collinear starts. With the full k-points, and relaxed only where that promised a gain, the best other state, in which the share of Ce–Ce pairs that are opposed is all at 4.11 Å, all at 6.94 Å and all at 8.21 Å, lies within 0.1 meV per Ce of it. The gap depends on the order: in r²SCAN+U and on the same k-points, another state, with opposed spins and no net moment, has a gap that is 0.14 eV wider."]}}